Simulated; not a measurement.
{"formula": "Sr2AuP", "space_group": "P2_1/m", "property": "phonon spectrum", "method": {"name": "harmonic phonons by finite displacements in r²SCAN+rVV10", "program": "The DFT code for the forces and phonopy 4.13 for the interpolation, with our own scripts for the force constants and sums", "known_error": "In our tests of r²SCAN on insulators without moments, the highest optical frequency at Γ, without any longitudinal shift, was typically 1.3% from the measured one (91 crystals) and the entropy at 298 K 1.2% (62), with nine in ten within about 6 and 4%, but one soft polar mode was 30% too low."}, "notes": ["The force constants are from frozen waves at 8 distinct wavevectors, on a superlattice that is at least 9 Å across.", "The LO–TO splitting is from Born charges and ε∞ found by perturbation theory with r²SCAN.", "The optical frequencies at Γ are without the shift of the longitudinal modes.", "On a superlattice under 10 Å across the displacements may be off by 5% or more, since it has few of the long waves on which they rest.", "The sums over the modes are given whether or not the crystal survives to each temperature, and leave out anharmonicity and thermal expansion.", "An instability between the calculated wavevectors could be missed, as could a weak one to a uniform strain.", "The Debye temperature is that of a Debye spectrum with the same mean frequency, and can lie far from the usual one, which rests on the sound waves.", "The dispersion's lines are in the reciprocal axes of the conventional cell, and run from Γ up to the wave that doubles the primitive cell. A point with * is interpolated, which is least sure for the lowest branches, and can make a real mode imaginary. At ζ = 0 the longitudinal modes have their shift for that direction. On a superlattice under 10 Å across, a low mode with * can be off by half or more, as one was in our test of HfVGe.", "Wavevectors q are in the reciprocal axes of the conventional cell.", "The values leave out spin–orbit coupling."], "caution": "The crystal's structure or ground state is in some doubt; see the notes after the results.", "structure": {"cell": {"a": 6.126, "b": 4.659, "c": 8.18, "beta": 109.82}, "sites": [["Sr", "2e", 0.2263, 0.25, 0.4338], ["Sr", "2e", 0.2398, 0.25, 0.9323], ["Au", "2e", 0.6841, 0.25, 0.7945], ["P", "2e", 0.6745, 0.25, 0.295]], "relaxed_in": "r²SCAN+rVV10", "starting_structure": "a calculated one from the Alexandria database"}, "values": {"has_imaginary_modes": false, "highest_frequency_cm-1": 251, "optical_frequencies_at_gamma_cm-1": [45, 52, 64, 73, 86, 98, 100, 102, 106, 114, 114, 121, 135, 141, 158, 168, 169, 183, 186, 192, 199], "highest_longitudinal_frequency_at_gamma_cm-1": 251, "frequencies_at_zone_boundary_cm-1": {"q = (1/2, 0, 0)": [31, 42, 44, 48, 57, 59, 90, 91, 103, 104, 105, 110, 112, 114, 119, 126, 143, 156, 177, 184, 187, 192, 193, 220], "q = (0, 0, 1/2)": [35, 41, 43, 47, 58, 63, 74, 76, 90, 91, 103, 116, 118, 122, 124, 128, 136, 139, 163, 177, 187, 189, 220, 238], "q = (0, 1/2, 1/2)": [41, 41, 47, 47, 60, 60, 90, 90, 107, 107, 111, 111, 118, 118, 131, 131, 133, 133, 172, 172, 187, 187, 222, 222], "q = (1/2, 0, 1/2)": [44, 46, 49, 59, 63, 67, 84, 87, 96, 103, 103, 106, 114, 118, 121, 133, 135, 139, 180, 187, 188, 190, 214, 230], "q = (1/2, 1/2, 0)": [44, 44, 59, 59, 62, 62, 87, 87, 99, 99, 100, 100, 109, 109, 127, 127, 168, 168, 169, 169, 185, 185, 203, 203], "q = (0, 1/2, 0)": [44, 44, 49, 49, 62, 62, 94, 94, 99, 99, 108, 108, 117, 117, 128, 128, 136, 136, 171, 171, 187, 187, 220, 220], "q = (1/2, 1/2, 1/2)": [48, 48, 60, 60, 63, 63, 87, 87, 96, 96, 108, 108, 116, 116, 140, 140, 148, 148, 166, 166, 189, 189, 205, 205]}, "dispersion_cm-1": {"(ζ, 0, 0)": {"ζ = 0": [0, 0, 0, 45, 52, 64, 74, 86, 98, 100, 103, 106, 114, 114, 121, 135, 141, 158, 169, 183, 186, 192, 199, 232], "ζ = 1/8*": [12, 13, 27, 45, 53, 62, 76, 88, 96, 101, 102, 106, 114, 116, 120, 136, 139, 158, 170, 183, 186, 192, 198, 231], "ζ = 1/4*": [23, 24, 45, 48, 55, 59, 83, 92, 93, 98, 104, 105, 115, 119, 119, 135, 139, 158, 173, 184, 187, 192, 194, 227], "ζ = 3/8*": [29, 35, 44, 51, 57, 59, 89, 91, 99, 102, 104, 106, 113, 117, 119, 131, 141, 157, 176, 184, 188, 192, 192, 222], "ζ = 1/2": [31, 42, 44, 48, 57, 59, 90, 91, 103, 104, 105, 110, 112, 114, 119, 126, 143, 156, 177, 184, 187, 192, 193, 220]}, "(0, ζ, 0)": {"ζ = 0": [0, 0, 0, 45, 52, 64, 73, 87, 98, 100, 102, 106, 114, 114, 121, 135, 141, 158, 168, 169, 186, 192, 199, 251], "ζ = 1/8*": [16, 24, 29, 48, 52, 65, 75, 87, 96, 98, 102, 105, 116, 117, 123, 133, 140, 156, 168, 169, 186, 194, 197, 248], "ζ = 1/4*": [32, 44, 47, 51, 51, 66, 80, 91, 91, 98, 104, 105, 116, 118, 130, 130, 137, 148, 169, 170, 185, 193, 200, 242], "ζ = 3/8*": [43, 45, 49, 52, 57, 64, 86, 92, 98, 101, 108, 110, 113, 116, 126, 134, 136, 139, 170, 171, 186, 189, 209, 232], "ζ = 1/2": [44, 44, 49, 49, 62, 62, 94, 94, 99, 99, 108, 108, 117, 117, 128, 128, 136, 136, 171, 171, 187, 187, 220, 220]}, "(0, 0, ζ)": {"ζ = 0": [0, 0, 0, 45, 52, 64, 73, 86, 98, 102, 102, 106, 114, 114, 121, 135, 141, 159, 169, 169, 183, 192, 199, 241], "ζ = 1/8*": [11, 14, 20, 46, 51, 64, 73, 85, 95, 102, 103, 105, 114, 117, 121, 135, 140, 154, 167, 172, 183, 192, 203, 241], "ζ = 1/4*": [21, 27, 38, 47, 49, 65, 73, 82, 93, 97, 102, 109, 116, 121, 122, 135, 139, 146, 165, 174, 185, 191, 211, 240], "ζ = 3/8*": [30, 38, 45, 48, 51, 64, 74, 78, 91, 92, 102, 114, 116, 122, 123, 132, 137, 140, 164, 176, 186, 190, 218, 239], "ζ = 1/2": [35, 41, 43, 47, 58, 63, 74, 76, 90, 91, 103, 116, 118, 122, 124, 128, 136, 139, 163, 177, 187, 189, 220, 238]}}, "density_of_states": {"bin_width_cm-1": 20, "percent_of_modes": [0, 3, 17, 6, 14, 17, 13, 5, 8, 10, 5, 3, 0]}, "mean_frequency_cm-1": 117, "mean_frequency_by_element_cm-1": {"Sr": 113, "Au": 62, "P": 181}, "debye_temperature_of_the_mean_frequency_K": 225, "widest_gap_cm-1": 6, "branch_groups": [{"branches": 6, "range_cm-1": [0, 67], "kinetic_energy_percent": {"Au": 80, "Sr": 18}}, {"branches": 18, "range_cm-1": [73, 251], "kinetic_energy_percent": {"Sr": 61, "P": 33}}], "zero_point_energy_meV_per_atom": 21.8, "vibrational_free_energy_meV_per_atom": {"50 K": 21, "100 K": 14, "200 K": -13, "298 K": -52, "600 K": -215, "1000 K": -490}, "vibrational_entropy_J_per_K_mol_atoms": {"50 K": 7.1, "100 K": 18.0, "200 K": 33.0, "298 K": 42.5, "600 K": 59.6, "1000 K": 72.3}, "isochoric_heat_capacity_J_per_K_mol_atoms": {"50 K": 11.6, "100 K": 19.4, "200 K": 23.3, "298 K": 24.2, "600 K": 24.7, "1000 K": 24.9}, "isochoric_specific_heat_at_298_K_J_per_g_K": 0.24, "mean_on_site_force_constant_N_per_m": {"Sr": 72, "Au": 52, "P": 62}, "rms_displacement_along_one_axis_at_298_K_Å": {"Sr": 0.103, "Au": 0.117, "P": 0.106}, "rms_displacement_along_one_axis_at_0_K_Å": {"Sr": 0.044, "Au": 0.04, "P": 0.057}, "rms_displacement_by_axis_at_298_K_Å": {"Sr": {"a": 0.105, "b": 0.103, "c": 0.102}, "Au": {"a": 0.117, "b": 0.127, "c": 0.105}, "P": {"a": 0.11, "b": 0.104, "c": 0.104}}}, "ground_state": {"method": "r²SCAN+rVV10", "program": "dft", "energy_above_hull_meV_per_atom": 37, "magnetic_order": "none"}, "notes_on_the_results": {"notes": ["The zone's boundary is listed only where a wave doubles the cell. The softest mode there has 70% of its kinetic energy on Au and 26% on Sr, and moves the atoms mostly along b. Au moves furthest.", "The remaining notes are on the crystal's structure and ground state.", "An estimate puts this formula's other structure higher. It rests on a stored DFT result in the DFT code's r²SCAN, shifted by a fit to the scale of the DFT code's r²SCAN+rVV10. Only the shift depends on a structure that a learned potential relaxed.", "At its size, the gap in r²SCAN+rVV10 is typically 20 to 40% too narrow, by our tests, and can be under half the real one."]}, "run_times": {"this_property": ["r²SCAN+rVV10 single point, 17 runs (8 atoms, 96 k-points): 19 to 27 s each on 4 vCPUs (AMD EPYC), summing to 6.7 min.", "r²SCAN+rVV10 single point, 48 runs (16 atoms, 48 k-points): 12 to 19 s each on 16 vCPUs, summing to 12 min.", "r²SCAN DFPT permittivity and Born charges with their ground state (8 atoms, 100 k-points, 420-point k-mesh for the density and further k-points of its own for the field's response): 93 s on 16 vCPUs (AMD EPYC).", "phonopy, phonon spectrum and thermal properties from given force constants (8 atoms): 3 s on 4 vCPUs (AMD EPYC).", "phonopy, phonon density of states from given force constants (8 atoms): 2 s on 4 vCPUs (AMD EPYC).", "phonopy, phonon dispersion from given force constants (8 atoms): 2 s on 4 vCPUs (AMD EPYC).", "Together these used 4.1 vCPU-hours."]}}